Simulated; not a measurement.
{"formula": "K2LiPuCl6", "space_group": "P2_1/c", "property": "band gap", "method": {"name": "HSE06, without phonons or spin–orbit coupling", "program": "dft", "known_error": "We have no test on such magnets, and in our tests on four magnetic dioxides of actinides HSE06 missed the measured gap by 0.3 eV on average."}, "notes": ["The least direct gap is taken within one spin.", "Spin–orbit coupling, which is left out, splits a partly filled f shell, and may change this gap markedly.", "Coordinates of k are in the reciprocal axes of the conventional cell.", "The remaining notes are on the crystal's structure and ground state.", "A partly filled 5f shell has several states in r²SCAN, and a calculation can end in one that is up to 0.1 eV per atom above the lowest, with another gap and another ranking of the magnetic orders.", "r²SCAN puts the filled 5f levels of plutonium too high and the empty ones too low, so the real gap may be much wider than r²SCAN's, as it was by 1.5 to 2 eV in our tests of three dioxides.", "r²SCAN+rVV10 can choose the wrong magnetic order, or give one to a crystal that really has none."], "caution": "The crystal's structure or ground state is in some doubt; see the notes after the results.", "values": {"band_gap_eV": 3.66, "gap_type": "indirect, but nearly direct", "valence_top_at": "Γ", "conduction_bottom_at": "zone-boundary point k = (0.5, 0, 0)", "least_direct_gap_eV": 3.68, "least_direct_gap_at": "Γ", "band_gap_with_spin_orbit_eV": null}, "structure": {"cell": {"a": 7.033, "b": 7.42, "c": 12.304, "beta": 124.24}, "sites": [["K", "4e", 0.2255, 0.0711, 0.7487], ["Li", "2a", 0, 0, 0], ["Pu", "2d", 0.5, 0, 0.5], ["Cl", "4e", 0.1405, 0.2033, 0.4514], ["Cl", "4e", 0.2558, 0.6946, 0.4553], ["Cl", "4e", 0.3302, 0.0208, 0.2398]], "relaxed_in": "r²SCAN+rVV10", "starting_structure": "a calculated one from the Alexandria database"}, "ground_state": {"method": "r²SCAN+rVV10", "program": "dft", "energy_above_hull_meV_per_atom": 42, "band_gap_eV": 1.14, "band_gap_with_spin_orbit_eV": 0.9, "magnetic_order": "ferromagnetic", "kind_of_order_is_decided_in_this_method": false}, "notes_on_the_results": {"notes": ["Both edges belong to the majority spin.", "HSE06 with spin–orbit coupling isn't set up here for magnets. The change that the coupling makes in r²SCAN+rVV10 would leave a gap of 3.41 eV, but what it does to this partly filled shell there needn't hold in HSE06.", "The remaining notes are on the crystal's structure and ground state.", "The ground state's moments on plutonium are the spins alone, without the orbital moments that spin–orbit coupling brings. The real moments on plutonium, and their order, may be quite different, or they may vanish.", "The magnetic order is undecided, since the lowest states are too close to rank with confidence."]}, "run_times": {"this_property": ["HSE06 single point with band energies (20 atoms, 18 k-points, bands at 7 k-points, spin-polarised): 21 min on 16 vCPUs (Intel Xeon).", "HSE06 single point with band energies (20 atoms, 18 k-points, bands at 7 k-points, spin-polarised): 11 min on 32 vCPUs (Intel Xeon).", "PBEsol+U single point, 2 runs (20 atoms, 4 k-points, spin-polarised): 22 s to 3.6 min each on 4 vCPUs (Intel Xeon).", "PBEsol+U search for the lowest filling of the orbitals (20 atoms, 4 k-points, spin-polarised, light settings): 4.5 min on 4 vCPUs (Intel Xeon).", "Together these used 12 vCPU-hours."]}}